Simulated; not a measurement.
{"formula": "Y2Ni3RhSi4", "space_group": "P-4m2", "property": "optical response and colour of a metal", "method": {"name": "r²SCAN", "program": "dft", "known_error": "In our tests on 21 metals, its reflectance near 633 nm missed the measured one by 4 percentage points in the median, but by 19 to 28 in copper, TiN and AuAl₂, and in an earlier test by 38 in VN."}, "notes": ["The spectrum is that of independent particles, without local fields or spin–orbit coupling. The free electrons' damping isn't calculated, but taken as 0.1 eV. The transitions between bands are smeared by 0.1 eV, and their lifetimes, which would smooth peaks and dips, are left out.", "A reflectance is a flat surface's at normal incidence, and the colour is that of its mirror reflection in daylight. They and ε are means over polarisations. The film is free-standing and has that mean ε, and the sunlight is AM1.5G. The sphere is far smaller than the wavelength, and a value for a range is a mean over photon energy.", "The lowest plasmon is taken as the first energy at which ε₁ rises through zero with an ε₂ under 2, or under 5 if that zero is sharp. The strongest peak of energy loss can lie far higher. Over 8 eV ε₁ often grazes zero, so the plasmon can be many eV wide, and another zero could have counted. Its energy hasn't been tested against measurement."], "values": {"unscreened_plasma_energy_of_free_electrons_eV": 4.42, "least_unscreened_plasma_energy_over_polarisations_eV": 3.75, "polarisation_of_plasmon_and_onset": "across c", "lowest_plasmon_eV": 17.7, "interband_onset_eV": null, "reflectance_percent": {"450 nm": 44, "550 nm": 48, "633 nm": 50, "650 nm": 52}, "permittivity_at_633_nm": {"ε1": -0.4, "ε2": 15}, "interband_ε2": {"0.5 eV": 35, "0.75 eV": 31, "1 eV": 26, "1.25 eV": 22, "1.5 eV": 19, "2 eV": 14, "3 eV": 12, "5 eV": 7.7}, "plasmonic_quality_−ε1/ε2_at_633_nm": 0.03, "colour_CIELAB": {"L*": 75, "a*": 1, "b*": 4, "C*": 4}, "sunlight_absorbed_by_an_opaque_piece_percent": 45, "daylight_through_a_10_nm_film_percent": 31, "width_of_hyperbolic_range_eV": 0.0, "absorption_of_a_small_sphere_in_water_um2_per_um3": {"400 to 700 nm": 18, "700 to 1350 nm": 6.9}, "mean_interband_ε2_from_800_to_2500_nm": 26}, "structure": {"cell": {"a": 3.93, "c": 9.698}, "sites": [["Y", "2g", 0, 0.5, 0.2584], ["Ni", "1a", 0, 0, 0], ["Ni", "2g", 0, 0.5, 0.6241], ["Rh", "1b", 0.5, 0.5, 0], ["Si", "1c", 0.5, 0.5, 0.5], ["Si", "1d", 0, 0, 0.5], ["Si", "2g", 0, 0.5, 0.8621]], "relaxed_in": "r²SCAN", "starting_structure": "a calculated one from the Alexandria database"}, "ground_state": {"method": "r²SCAN", "program": "dft", "energy_above_hull_meV_per_atom": 9, "magnetic_order": "none"}, "notes_on_the_results": {"notes": ["The free electrons' plasma energy is 4.42 eV (4.7 across c and 3.8 along c). The plasmon is given for light polarised across c, where the crystal conducts best. That polarisation's ε₁ first rises through zero at 1.63 eV, but with an ε₂ of 15 that is too damped to count as a plasmon. The lowest zero that is sharp, or has little loss, is the plasmon at 17.70 eV.", "For light polarised across c, the ε₂ of the transitions between bands is already over 1 at 0.3 eV, the lowest energy that is looked at, so no onset is given. A clear window, in which it stays under 1 just above the plasmon, is looked for only where the plasmon lies under 5 eV.", "At 633 nm, by axis, ε is 1.7 + 16i across c and −4.6 + 12i along c. Depending on the polarisation, it reflects 48% across c and 55% along c, a contrast of 6 points by the unrounded values.", "The absorption of a small sphere of it in water has no strong, clear peak between 0.5 and 5 eV, but rises to 52 μm² per μm³ by 5 eV. The sphere's plasmon needs ε₁ near −3.5 and a small ε₂.", "From 4.83 eV to 5.75 eV, ε₁ is negative for one polarisation and positive for another, and that is the widest of several such stretches. But to count as hyperbolic it has to be larger in size than ε₂ in both, and no such range is 0.05 eV wide. Within that stretch it comes nearest at 4.96 eV, where ε is 1.4 + 7.5i across c and −0.74 + 8.6i along c."]}, "run_times": {"this_property": ["r²SCAN single point with independent-particle optics (10 atoms, 384 k-points, 192-point k-mesh for the optics, 132 bands, k·p interpolation between the k-points): 81 s on 4 vCPUs (AMD EPYC)."]}}